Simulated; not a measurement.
{"material": "ZrO2 with Sr on 6.25% of the cation sites and compensating vacancies on 3.12% of the O sites, as a (111) film at -2% biaxial strain", "wanted": "its permittivity, stiffness and piezoelectric constants", "series": ["ZrO2 with n Sr on cation sites and n anion vacancies, in a cell of 32 formula units, as a (111) film at -2% strain: the number n changes", "Fluorite oxides with 2 Sr on cation sites and 2 anion vacancies, in a cell of 32 formula units, as a (111) film at -2% strain: the host changes", "ZrO2 with 2 Sr on cation sites and 2 anion vacancies, in a cell of 32 formula units, as a (111) film: the strain changes", "ZrO2 with 2 X on cation sites and 2 anion vacancies, in a cell of 32 formula units, as a (111) film at -2% strain: the element X changes"], "method": "Plane-wave PAW DFT in our DFT code, at 0 K, in a neutral periodic cell of 32 formula units, Zr30Sr2O62, with a smooth cutoff centred at 570 eV (510 in HSE06). Structures were searched with the learned potential PET-MAD, and relaxed on the forces of r²SCAN+rVV10. The cations are in one fixed quasi-random arrangement. Vacancies and guest anions are on the lowest sites that a search of each stress-free phase found. The search for the tetragonal phase leans against forms in which Hf and Zr lose their eighth bond, so such a form can lie lower. The film is a bulk cell with no surfaces, whose plane is held at this strain from the same composition's stress-free polar phase (positive is tensile). It can stretch and shear out of that plane. The other phases are clamped to that plane, each in the lowest of the orientations that fit it best. One that wasn't found may last in an orientation that fits less well. Values in r²SCAN, PBEsol and LDA are each relaxed again in that functional, on its own lattice. Gaps are between the last filled and the first empty level on four k-points that include Γ, after a search for lower electronic states, and HSE06's are on the r²SCAN+rVV10 structures. Optical permittivities and Born charges are by perturbation theory, on k-points that our DFT code refines. The ions' harmonic response, the stiffness and the Berry phases are by finite differences on the k-point (¼, ¼, ¼).", "definitions": "Permittivities are relative and at fixed strain, stiffnesses are at fixed field, and piezoelectric constants are the proper ones. All are those of one domain, with no part from moving walls, hopping defects or a change of phase. Axes 1, 2 and 3 are x, y and z, which lie along or near each cell's a, b and c. In the polar phase a is the long axis, and c points along the polarisation as counted from the fluorite structure. The tetragonal phase has a cell like the fluorite's, and its fourfold axis is that of its largest shift, which is usually a. d33f is along the normal of the film, with the plane across it clamped. A mean is a third of the trace. Stiffnesses are the slopes of the stress in the strained state, and C13 is that of σ3. The effective polar frequency is that at which one vibration with all the Born charges' strength would give the ions' part of the permittivity. The shifts are means along axis 3, for a field or a strain along it, and linearity is tested only there. Coordinations are Hoppe's effective ones.", "known_errors": ["Mean errors of r²SCAN+rVV10 against measurements at room temperature, with marks that were set beforehand: monoclinic and polar fluorites' static permittivity, 17% on 4 values (mark 25%); bulk yttria-stabilised zirconia's static permittivity, 21% on 4 values (mark 20%) and 44% on 1 change with doping, which misses; doped tetragonal and cubic films' static permittivity, 41% on 6 values (mark 25%), which misses; yttria-stabilised zirconia's optical permittivity, 9% on 1 value (mark 10%).", "For HfO2 and its alloys alone, the sizes were off by these amounts: static permittivity −31 to +145% (8 values).", "For ZrO2 and its alloys alone, the sizes were off by these amounts: static permittivity −11 to +27% (6 values); optical permittivity +9% (1 value).", "Laboratories differ by up to about half on these permittivities. Stiffnesses, piezoelectric constants, strained films and uncompensated vacancies weren't checked against measurements.", "Against denser k-meshes, in one or two doped cells, the semilocal permittivities, stiffnesses and e33 moved by 0.2% at most, and the shears' e by under 2%, but the one k-point splits tetragonal HfO2's two equal principal values by up to 6%.", "In 16 polar cells VASP, along our DFT code's patterns of shifts, differed on average by 2.9% in the ions' part of ε33, 3.7% in e33 and 0.6% in C33.", "In 3 doped hafnias, the standard deviation between two or three quasi-random arrangements was 0 to 2% in the monoclinic phase's mean static permittivity, 1 to 5% in the polar one's, 18 to 39% in the tetragonal one's and 7 to 43% in e33.", "In 5 doped zirconias, the standard deviation between two or three quasi-random arrangements was 0 to 1% in the monoclinic phase's mean static permittivity, 1 to 10% in the polar one's, 2 to 7% in the tetragonal one's and 3 to 32% in e33."], "doubts": ["Some of these results are doubtful; see the notes after them."], "phases": {"polar orthorhombic (Pca2₁)": {"mean_static_permittivity": {"r²SCAN+rVV10": 26.8, "r²SCAN": 27.2, "PBEsol": 28.8, "LDA": 28.6}, "static_permittivity_normal_to_the_film": {"r²SCAN+rVV10": 30.0, "r²SCAN": 30.4, "PBEsol": 32.3, "LDA": 32.1}, "static_permittivity_11_22_33": {"r²SCAN+rVV10": [21.7, 24.6, 34.1], "r²SCAN": [22.2, 25.7, 33.9], "PBEsol": [23.3, 26.7, 36.4], "LDA": [23.1, 27.8, 34.8]}, "mean_optical_permittivity": {"r²SCAN+rVV10": 4.92, "r²SCAN": 4.89, "PBEsol": 5.36, "LDA": 5.36}, "e33_C_per_m2": {"r²SCAN+rVV10": -1.86, "r²SCAN": -1.4, "PBEsol": -1.56, "LDA": -0.71}, "e31_C_per_m2": {"r²SCAN+rVV10": -0.38, "r²SCAN": -0.52, "PBEsol": -0.05, "LDA": 0.11}, "e32_C_per_m2": {"r²SCAN+rVV10": -2.32, "r²SCAN": -2.11, "PBEsol": -2.11, "LDA": -1.59}, "e15_C_per_m2": {"r²SCAN+rVV10": 0.02, "r²SCAN": -0.02, "PBEsol": 0.14, "LDA": 0.07}, "e24_C_per_m2": {"r²SCAN+rVV10": 0.66, "r²SCAN": 0.68, "PBEsol": 0.73, "LDA": 0.82}, "d33f_pm_per_V": {"r²SCAN+rVV10": -7.02, "r²SCAN": -6.52, "PBEsol": -6.6, "LDA": -2.23}, "C11_C22_C33_GPa": {"r²SCAN+rVV10": [366, 354, 355], "r²SCAN": [351, 358, 363], "PBEsol": [348, 349, 351], "LDA": [374, 387, 377]}, "C23_C13_C12_GPa": {"r²SCAN+rVV10": [123, 129, 158], "r²SCAN": [126, 122, 149], "PBEsol": [126, 129, 154], "LDA": [141, 133, 157]}, "C44_C55_C66_GPa": {"r²SCAN+rVV10": [77, 73, 92], "r²SCAN": [76, 69, 89], "PBEsol": [69, 65, 83], "LDA": [76, 71, 85]}, "gap_eV": {"r²SCAN+rVV10": 4.11, "r²SCAN": 4.13, "PBEsol": 3.64, "LDA": 3.76, "HSE06": 5.22}, "lattice_constants_A": {"r²SCAN+rVV10": [5.253, 5.042, 5.113], "r²SCAN": [5.268, 5.055, 5.129], "PBEsol": [5.238, 5.036, 5.104], "LDA": [5.16, 5.027, 5.075]}, "what_explains_them_in_r²SCAN+rVV10": {"angles_deg": [88.2, 88.4, 88.4], "volume_per_cation_site_A3": 33.82, "density_g_per_cm3": 5.99, "by_element": {"Sr": {"coordination": 6.6, "bond_A": 2.453, "bader_charge_e": 1.6, "mean_born_charge_e": 2.64, "shift_against_O_pm_per_MV_per_cm": 0.93, "shift_against_O_pm_per_percent_of_strain": -2.93}, "Zr": {"coordination": 6.5, "bond_A": 2.126, "bader_charge_e": 2.68, "mean_born_charge_e": 5.32, "shift_against_O_pm_per_MV_per_cm": 1.35, "shift_against_O_pm_per_percent_of_strain": -1.3}, "O": {"coordination": 3.3, "bond_A": 2.129, "bader_charge_e": -1.35, "mean_born_charge_e": -2.66}}, "mean_stress_in_the_plane_GPa": -6.7, "anions'_mean_polar_shift_A": 0.268, "vacancies'_and_guest_anions'_sites": [{"what": "anion vacancy", "bonded_sites": ["Sr", "Zr", "Zr"], "nearest_dopant_A": 2.0, "nearest_vacancy_A": 6.8}, {"what": "anion vacancy", "bonded_sites": ["Sr", "Zr", "Zr"], "nearest_dopant_A": 2.1, "nearest_vacancy_A": 6.8}], "effective_polar_frequency_per_cm": 287, "ions'_part_of_the_permittivity_33": {"linear": 29.2, "between fields of ±1 MV/cm": 29.4}, "with_the_ions_clamped": {"e33_C_per_m2": 0.54, "C33_GPa": 427}, "ions'_part_of_e33_C_per_m2": {"linear": -2.41, "between strains of ±0.5%": -2.43}}}, "tetragonal (P4₂/nmc)": {"orientation": "It has its fourfold axis at about 55° to the film's normal.", "mean_static_permittivity": {"r²SCAN+rVV10": 55.3, "r²SCAN": 42.5, "PBEsol": 219.4, "LDA": 37.0}, "static_permittivity_normal_to_the_film": {"r²SCAN+rVV10": 35.6, "r²SCAN": 28.2, "PBEsol": 80.9, "LDA": 34.7}, "static_permittivity's_principal_values": {"r²SCAN+rVV10": [23.3, 31.2, 111.3], "r²SCAN": [23.8, 28.2, 75.4], "PBEsol": [26.5, 35.0, 596.8], "LDA": [23.2, 32.4, 55.3]}, "mean_optical_permittivity": {"r²SCAN+rVV10": 4.96, "r²SCAN": 4.9, "PBEsol": 5.41, "LDA": 5.44}, "gap_eV": {"r²SCAN+rVV10": 4.45, "r²SCAN": 4.39, "PBEsol": 3.94, "LDA": 3.97, "HSE06": 5.59}, "lattice_constants_A": {"r²SCAN+rVV10": [5.119, 5.166, 5.122], "r²SCAN": [5.133, 5.206, 5.145], "PBEsol": [5.107, 5.154, 5.111], "LDA": [5.066, 5.083, 5.06]}, "share_of_Hf_and_Zr_with_eight_bonds_of_those_that_vacancies_allow": {"r²SCAN+rVV10": 0.71, "r²SCAN": 0.49, "PBEsol": 0.71, "LDA": 0.89}, "what_explains_them_in_r²SCAN+rVV10": {"angles_deg": [86.8, 89.8, 88.6], "volume_per_cation_site_A3": 33.8, "density_g_per_cm3": 5.994, "by_element": {"Sr": {"coordination": 7.8, "bond_A": 2.452, "bader_charge_e": 1.59, "mean_born_charge_e": 2.56, "shift_against_O_pm_per_MV_per_cm": 2.67}, "Zr": {"coordination": 6.7, "bond_A": 2.147, "bader_charge_e": 2.69, "mean_born_charge_e": 5.38, "shift_against_O_pm_per_MV_per_cm": 2.69}, "O": {"coordination": 3.4, "bond_A": 2.157, "bader_charge_e": -1.35, "mean_born_charge_e": -2.69}}, "mean_stress_in_the_plane_GPa": -2.8, "anions'_mean_tetragonal_shift_along_a_b_c_A": [0.0, 0.2, 0.04], "vacancies'_and_guest_anions'_sites": [{"what": "anion vacancy", "bonded_sites": ["Zr", "Zr", "Zr", "Zr"], "nearest_dopant_A": 4.1, "nearest_vacancy_A": 5.3}, {"what": "anion vacancy", "bonded_sites": ["Zr", "Zr", "Zr", "Zr"], "nearest_dopant_A": 4.1, "nearest_vacancy_A": 5.3}], "effective_polar_frequency_per_cm": 189, "ions'_part_of_the_permittivity_33": {"linear": 80.0, "between fields of ±1 MV/cm": 63.6}}}, "monoclinic (P2₁/c)": {"not_found": "It relaxed to a structure nearer to the tetragonal phase. It ended 0.30 Å rms from the pure tetragonal phase, with 0 atoms over 0.7 Å from its sites, and 39% of the way to the monoclinic phase."}}, "changes": {"from": "ZrO2 with Sr on 6.25% of the cation sites and compensating vacancies on 3.12% of the O sites, as a (111) film at 0% biaxial strain", "the polar phase's static permittivity normal to the film": {"r²SCAN+rVV10": 3.3, "r²SCAN": 2.4, "PBEsol": 4.1, "LDA": 5.7, "methods_agree_on_the_sign": "yes"}, "the polar phase's e33, in C/m²": {"r²SCAN+rVV10": -0.28, "r²SCAN": -0.04, "PBEsol": -0.12, "LDA": 1.01, "methods_agree_on_the_sign": "no"}, "the polar phase's d33 with its plane clamped, in pm/V": {"r²SCAN+rVV10": -3.14, "r²SCAN": -2.03, "PBEsol": -3.01, "LDA": 0.57, "methods_agree_on_the_sign": "no"}, "the tetragonal phase's static permittivity normal to the film, with its fourfold axis at about 55° to the film's normal": {"r²SCAN+rVV10": 0.3, "r²SCAN": -11.3, "PBEsol": 44.8, "LDA": 2.8, "methods_agree_on_the_sign": "no"}}, "r²SCAN+rVV10_structure_of_the_polar_phase": {"cell_A": [[10.504, 0.152, 0.162], [0.129, 10.082, 0.162], [0.129, 0.152, 10.224]], "fractional_positions": {"Sr": "0.0027 0.0151 0.0003; 0.7497 0.5079 0.7588", "Zr": "0.9821 0.9888 0.5012; 0.0182 0.7537 0.7545; 0.0190 0.7532 0.2510; 0.9907 0.4793 0.9987; 0.9796 0.4904 0.5004; 0.0052 0.2540 0.7432; 0.0128 0.2653 0.2681; 0.7658 0.9817 0.7483; 0.7661 0.9915 0.2520; 0.7430 0.7669 0.0208; 0.7358 0.7613 0.4967; 0.7652 0.4905 0.2469; 0.7315 0.2509 0.9999; 0.7291 0.2576 0.5030; 0.4850 0.9915 0.0001; 0.4819 0.9950 0.4977; 0.5071 0.7709 0.7412; 0.5176 0.7573 0.2553; 0.5003 0.4949 0.0073; 0.4864 0.4903 0.5002; 0.5136 0.2595 0.7503; 0.5155 0.2567 0.2523; 0.2541 0.9883 0.7544; 0.2632 0.9842 0.2516; 0.2385 0.7542 0.0007; 0.2319 0.7577 0.5012; 0.2462 0.4863 0.7309; 0.2663 0.4894 0.2441; 0.2607 0.2634 0.9787; 0.2346 0.2525 0.4924", "O": "0.8576 0.8339 0.8683; 0.8846 0.8443 0.6231; 0.8712 0.8550 0.3756; 0.8787 0.8390 0.1329; 0.9559 0.5820 0.8256; 0.8261 0.5965 0.5519; 0.9354 0.5808 0.3092; 0.8162 0.5786 0.0547; 0.8791 0.3273 0.8856; 0.8777 0.3478 0.6195; 0.8649 0.3542 0.3780; 0.8890 0.3454 0.1303; 0.9294 0.0757 0.7776; 0.8066 0.0779 0.5535; 0.9393 0.0856 0.3031; 0.8029 0.0854 0.0752; 0.6156 0.8735 0.8790; 0.6301 0.8912 0.6279; 0.6148 0.8934 0.3769; 0.6312 0.8982 0.1310; 0.5737 0.6561 0.5745; 0.6877 0.6603 0.3208; 0.5805 0.6547 0.0881; 0.6059 0.3669 0.8866; 0.6200 0.3858 0.6207; 0.6178 0.3939 0.3723; 0.6382 0.3878 0.1276; 0.6713 0.1399 0.8259; 0.5612 0.1525 0.5755; 0.6796 0.1575 0.3245; 0.5546 0.1537 0.0779; 0.3683 0.8623 0.8735; 0.3758 0.8589 0.6221; 0.3672 0.8520 0.3760; 0.3897 0.8552 0.1234; 0.5304 0.6057 0.8389; 0.3316 0.5985 0.5797; 0.4316 0.5866 0.3185; 0.3290 0.5890 0.0711; 0.3699 0.3885 0.8631; 0.3748 0.3518 0.6192; 0.3665 0.3559 0.3703; 0.3881 0.3518 0.1193; 0.4076 0.1120 0.8394; 0.3118 0.0913 0.5802; 0.4258 0.0912 0.3257; 0.2957 0.0870 0.0733; 0.1227 0.8743 0.8704; 0.1304 0.8930 0.6237; 0.1157 0.8889 0.3770; 0.1435 0.8758 0.1335; 0.2106 0.6530 0.8237; 0.0802 0.6434 0.5839; 0.1851 0.6518 0.3305; 0.0804 0.6360 0.0803; 0.1230 0.3844 0.8689; 0.1270 0.3825 0.6182; 0.1186 0.3967 0.3706; 0.1360 0.3520 0.1165; 0.1603 0.1442 0.8436; 0.0619 0.1597 0.5533; 0.1811 0.1549 0.3177"}}, "notes_on_the_results": {"doubts": ["In LDA the polar cell lies 30% of the way from the pure phase to the tetragonal phase, so its piezoelectric constants can be far from an undistorted one's.", "The methods disagree widely on the polar phase's e33, in C/m²: from -1.86 to -0.71.", "In r²SCAN+rVV10, r²SCAN and PBEsol the tetragonal cell has distorted with the cell's own period, and only 49 to 71% of the Hf and Zr that could have eight bonds keep them. That can halve its permittivity. The other methods are in a less distorted form.", "The tetragonal phase's ions don't respond linearly to fields of ±1 MV/cm in r²SCAN+rVV10, so its linear values may hold only for much smaller ones.", "The methods disagree widely on the tetragonal phase's mean static permittivity: from 37.0 to 219.4."]}, "run_times": ["one phase's search with PET-MAD, and its r²SCAN+rVV10 relaxations in our DFT code, 3 runs (94 atoms): 1,149 to 1,624 s each on 4 vCPUs (AMD EPYC).", "one phase's search with PET-MAD, and its r²SCAN+rVV10 relaxations in our DFT code, 3 runs (94 atoms): 1,723 to 2,992 s each on 8 vCPUs (AMD EPYC).", "one phase's r²SCAN+rVV10 relaxations in our DFT code as a clamped film, with starts and steps from PET-MAD, 3 runs (94 atoms): 287 to 675 s each on 8 vCPUs (AMD EPYC, Intel Xeon).", "r²SCAN+rVV10 relaxations and responses to fields and strains, for 2 phases, in our DFT code (94 atoms): 1,466 s on 16 vCPUs (AMD EPYC).", "the phases relaxed again in r²SCAN, in our DFT code, with steps from PET-MAD (94 atoms): 456 s on 8 vCPUs (Intel Xeon).", "r²SCAN relaxations and responses to fields and strains, for 2 phases, in our DFT code (94 atoms): 1,083 s on 16 vCPUs (AMD EPYC).", "the phases relaxed again in PBEsol, in our DFT code, with steps from PET-MAD (94 atoms): 171 s on 8 vCPUs (Intel Xeon).", "PBEsol relaxations and responses to fields and strains, for 2 phases, in our DFT code (94 atoms): 1,544 s on 16 vCPUs (Intel Xeon Platinum 8488C).", "the phases relaxed again in LDA, in our DFT code, with steps from PET-MAD (94 atoms): 178 s on 8 vCPUs (AMD EPYC).", "LDA relaxations and responses to fields and strains, for 2 phases, in our DFT code (94 atoms): 891 s on 16 vCPUs (AMD EPYC).", "HSE06 single points in our DFT code, with a search for lower electronic states (94 atoms): 18 s on one H100."]}